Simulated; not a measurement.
{"formula": "GaTiVO6", "space_group": "P4_2nm", "property": "electric field gradients and quadrupole couplings", "method": {"name": "r²SCAN", "program": "dft", "known_error": "In our tests on 74 crystals, 83 quadrupole couplings of various elements lay typically 10% from the measured ones, and within 25% four times in five, though small ones can be far off."}, "notes": ["The gradients are for atoms at rest. Vzz is the tensor's principal value of largest size. A coupling is the size of eQVzz/h, for the isotope's tabulated quadrupole moment Q (Stone, IAEA, INDC(NDS)-0833, 2021). A site's number counts its element's sites in the structure's order.", "The remaining notes are on the crystal's structure and ground state.", "The gap in r²SCAN is typically 20 to 30% too narrow, by our tests."], "caution": "Some of these results are doubtful; see the notes after them.", "values": {"sites": {"Ga": {"Vzz_1e21_V_per_m2": 2.96, "asymmetry": 0.47, "Vzz_axis": "at right angles to c (towards a neighbouring O)", "isotope": "69Ga", "quadrupole_coupling_size_MHz": 12.2, "highest_NQR_line_MHz": 6.33}, "Ti": {"Vzz_1e21_V_per_m2": -1.32, "asymmetry": 0.57, "isotope": "49Ti", "quadrupole_coupling_size_MHz": 7.9, "highest_NQR_line_MHz": 1.63}, "V": {"Vzz_1e21_V_per_m2": 2.45, "asymmetry": 0.6, "isotope": "51V", "quadrupole_coupling_size_MHz": 3.09, "highest_NQR_line_MHz": 0.636}, "O1": {"Vzz_1e21_V_per_m2": 3.49, "asymmetry": 0.76, "isotope": "17O", "quadrupole_coupling_size_MHz": 2.16, "highest_NQR_line_MHz": 0.594}, "O2": {"Vzz_1e21_V_per_m2": -4.03, "asymmetry": 0.29, "isotope": "17O", "quadrupole_coupling_size_MHz": 2.49, "highest_NQR_line_MHz": 0.736}, "O3": {"Vzz_1e21_V_per_m2": 5.03, "asymmetry": 1.0, "isotope": "17O", "quadrupole_coupling_size_MHz": 3.11, "highest_NQR_line_MHz": 0.824}}}, "structure": {"cell": {"a": 4.55, "c": 8.7}, "sites": [["Ga", "2a", 0, 0, 0], ["Ti", "2a", 0, 0, 0.3289], ["V", "2a", 0, 0, 0.6629], ["O", "4c", 0.1918, 0.1918, 0.5131], ["O", "4c", 0.1948, 0.1948, 0.8301], ["O", "4c", 0.2033, 0.2033, 0.1718]], "relaxed_in": "r²SCAN", "starting_structure": "a calculated one from the Alexandria database"}, "ground_state": {"method": "r²SCAN", "program": "dft", "energy_above_hull_meV_per_atom": 78, "magnetic_order": "none"}, "notes_on_the_results": {"notes": ["By Löwdin's projections, Ga's p orbital along the axis of Vzz holds 0.44 electrons, and the two across it 0.44 each on average. These counts move charge from anions to cations, so they compare only between sites with like neighbours, and to about 0.03 electron. In our tests an imbalance of under 0.2 electron followed the gradient poorly.", "Where the asymmetry is near 1, Vzz's sign and axis say little."]}, "run_times": {"this_property": ["r²SCAN single point with electric field gradients (18 atoms, 192 k-points): 18 s on 4 vCPUs (AMD EPYC).", "r²SCAN single point (18 atoms, 192 k-points): 24 s on 4 vCPUs (AMD EPYC).", "Together these used 2.8 vCPU-minutes."]}}